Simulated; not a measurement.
{"formula": "CsLiSO4", "space_group": "Pnma", "property": "effective masses", "method": {"name": "r²SCAN without spin–orbit coupling or phonons, as the bare bands' conductivity masses, averaged over each edge's carriers at 300 K", "program": "The DFT code and BoltzTraP2 26.3.1", "known_error": "We have no test on bands as narrow as its holes', whose masses depend strongly on the functional, and whose real carriers often hop as small polarons, while in our tests the electrons' masses of 12 semiconductors were 8% off HSE06's."}, "notes": ["A carrier's mass is the harmonic mean over directions.", "The distance to the next band is the least at one k-point, among the states within 0.1 eV of the edge.", "The remaining notes are on the crystal's structure and ground state.", "The gap in r²SCAN is typically 20 to 30% too narrow, by our tests."], "structure": {"cell": {"a": 8.659, "b": 5.456, "c": 9.567}, "sites": [["Cs", "4c", 0.0034, 0.25, 0.2184], ["Li", "4c", 0.3204, 0.25, 0.9171], ["S", "4c", 0.2091, 0.25, 0.5798], ["O", "4c", 0.0391, 0.25, 0.5783], ["O", "4c", 0.2653, 0.25, 0.7255], ["O", "8d", 0.2316, 0.5291, 0.0071]], "relaxed_in": "r²SCAN", "starting_structure": "a measured one from the Crystallography Open Database"}, "values": {"electron_mass_mₑ": 0.52, "electron_masses_by_direction_mₑ": {"along a": 0.43, "along b": 0.58, "along c": 0.6}, "electron_density_of_states_mass_mₑ": 0.52, "effective_density_of_conduction_states_at_300_K_per_cm3": 9.5e+18, "conduction_bottom_at": "Γ", "distance_to_the_next_conduction_band_eV": 0.64, "hole_mass_mₑ": 4.3, "hole_masses_by_direction_mₑ": {"along c": 3.0, "along b": 3.1, "along a": 30}, "hole_density_of_states_mass_mₑ": 7.6, "effective_density_of_valence_states_at_300_K_per_cm3": 5.3e+20, "valence_top_at": "Γ", "distance_to_the_next_valence_band_eV": 0.0}, "ground_state": {"method": "r²SCAN", "program": "dft", "energy_above_hull_meV_per_atom": 0, "magnetic_order": "none"}, "run_times": {"this_property": ["r²SCAN single point with band energies, 5 runs (28 atoms, 24 k-points): from 11 s (bands at 35 k-points) to 34 s (bands at 320 k-points) on 16 vCPUs (AMD EPYC), summing to 2.1 min.", "BoltzTraP2, band interpolation and Boltzmann transport (28 atoms, 13 bands, 281 irreducible k-points): 4 s on 4 vCPUs (AMD EPYC).", "Together these used 33 vCPU-minutes."]}}